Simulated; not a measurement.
{"formula": "Zn3GaRhO6", "space_group": "R3m", "property": "elastic stiffness", "method": {"name": "r²SCAN, from the stresses under strains of about 1% with the atoms relaxed, at 0 K", "program": "dft", "known_error": "In our tests of r²SCAN on semiconductors and insulators without moments, the bulk modulus was typically 6% from the measured one (167 crystals), and the shear modulus 4%, mostly too high (57)."}, "notes": ["The constants are the independent ones, in Voigt's notation, with x along a and y in the plane of a and b.", "The first three moduli are a polycrystal's, as Hill's means of Reuss's and Voigt's bounds, and they give the sound speeds and the Debye temperature. The hydrostatic bulk modulus is a single crystal's, in the limit of zero pressure. The minimum conductivity is Cahill's estimate of what vibrations alone would carry in the same solid fully disordered, at high temperature, and isn't the crystal's.", "An elastically stable crystal can still have unstable vibrations.", "The remaining notes are on the crystal's structure and ground state.", "The gap of an oxide of Zn, Cd, In or tetravalent Sn in r²SCAN is often half the real one."], "structure": {"cell": {"a": 3.224, "c": 41.029}, "sites": [["Zn", "3a", 0, 0, 0], ["Zn", "3a", 0, 0, 0.1286], ["Zn", "3a", 0, 0, 0.5258], ["Ga", "3a", 0, 0, 0.3976], ["Rh", "3a", 0, 0, 0.2629], ["O", "3a", 0, 0, 0.0644], ["O", "3a", 0, 0, 0.1766], ["O", "3a", 0, 0, 0.3493], ["O", "3a", 0, 0, 0.4461], ["O", "3a", 0, 0, 0.5735], ["O", "3a", 0, 0, 0.9524]], "relaxed_in": "r²SCAN", "starting_structure": "a calculated one, made by putting other elements into a structure from the Materials Project or the Crystallography Open Database and relaxing it with the learned potential PET-OMat"}, "values": {"bulk_modulus_GPa": 184, "shear_modulus_GPa": 56.0, "young_modulus_GPa": 152, "poisson_ratio": 0.36, "elastically_stable": true, "elastic_constants_GPa": {"C11": 278, "C12": 160, "C13": 125, "C33": 281, "C44": 43.4, "C14": -2.5}, "density_g_per_cm3": 6.27, "hydrostatic_bulk_modulus_GPa": 184, "bulk_modulus_bounds_GPa": [184, 184], "shear_modulus_bounds_GPa": [54.3, 57.6], "universal_anisotropy_index": 0.31, "bulk_over_shear_modulus": 3.29, "young_moduli_along_x_y_z_GPa": [173, 173, 210], "linear_compressibilities_along_x_y_z_per_TPa": [1.7, 1.7, 2.05], "longitudinal_sound_speed_km_per_s": 6.42, "transverse_sound_speed_km_per_s": 2.99, "mean_sound_speed_km_per_s": 3.36, "debye_temperature_K": 448, "minimum_lattice_thermal_conductivity_W_per_m_K": 1.4}, "ground_state": {"method": "r²SCAN", "program": "dft", "energy_above_hull_meV_per_atom": 32, "magnetic_order": "none"}, "run_times": {"this_property": ["r²SCAN relaxation in a fixed cell for the elastic constants, 5 runs (11 atoms, 484 k-points): from 9 s (1 step) to 38 s (4 steps) on 16 vCPUs (AMD EPYC), summing to 2.3 min.", "r²SCAN single point for the elastic constants (11 atoms, 484 k-points): 17 s on 4 vCPUs (AMD EPYC).", "Together these used 38 vCPU-minutes."]}}